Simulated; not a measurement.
{"formula": "Ag2ZnSiS4", "space_group": "Pmn2_1", "property": "large polarons", "method": {"name": "r²SCAN, by Fröhlich's model and Feynman's solution of it, from the band masses, the Born charges and the vibrations at Γ", "program": "dft", "known_error": "In our tests on six simple semiconductors and halides, the electrons' coupling lay within 20% of the value that follows from measurements in five (listed by Devreese, arXiv:cond-mat/0004497) and was half of it in CuCl (whose measured phonon we took from memory), and holes, edges of d or f bands and compounds of Pb, Bi or Po weren't tested."}, "notes": ["Masses are in electron masses, at the polar phonons' energy from each band edge, and α is the Fröhlich coupling. The model leaves out short-range forces, which can trap a carrier whatever its α.", "The remaining notes are on the crystal's structure and ground state.", "r²SCAN puts Cu's and Ag's filled d levels too high, so such a compound's gap is typically 0.6 to 1.1 eV too narrow, and can close."], "values": {"electron_frohlich_coupling": 0.522, "electron_polaron_binding_meV": 19, "electron_polaron_mass_m_e": 0.25, "hole_frohlich_coupling": 1.19, "hole_polaron_binding_meV": 44, "hole_polaron_mass_m_e": 1.4, "mean_longitudinal_polar_phonon_meV": 36}, "structure": {"cell": {"a": 7.321, "b": 7.045, "c": 6.444}, "sites": [["Ag", "4b", 0.2395, 0.1662, 0], ["Zn", "2a", 0, 0.3614, 0.4809], ["Si", "2a", 0, 0.6637, 0.9849], ["S", "2a", 0, 0.3909, 0.8452], ["S", "2a", 0, 0.6522, 0.3152], ["S", "4b", 0.2387, 0.8196, 0.8904]], "relaxed_in": "r²SCAN", "starting_structure": "a calculated one from the Open Quantum Materials Database"}, "ground_state": {"method": "r²SCAN", "program": "dft", "energy_above_hull_meV_per_atom": 14, "magnetic_order": "none"}, "notes_on_the_results": {"notes": ["ε∞ is 5.81 and ε₀ is 8.48, and 1/ε∞ − 1/ε₀, as a mean over directions, is 0.0541. The longitudinal polar modes that screen most lie between 21 and 67 meV. One mean stands for them only roughly.", "Electrons, at Γ: the conductivity mass is 0.23, and α uses ⟨√m⟩² = 0.23. Summed over the polar modes, α is 0.52, and with a mean phonon of 36 meV the length √(ħ/2mω) is 21.4 Å. The polaron is bound by 19.0 meV, and its mass is 0.25.", "Holes, at Γ: the conductivity mass is 1.1, and α uses ⟨√m⟩² = 1.3. Summed over the polar modes, α is 1.19, and with a mean phonon of 36 meV the length √(ħ/2mω) is 9.1 Å. The polaron is bound by 44.1 meV, and its mass is 1.4. With the band's anisotropy, the coupling is taken to add to the polaron's mass as α = 1.56 would in a round band. By direction and band, the masses run from about 0.49 to 2.8 or more, so one mass stands for them only roughly.", "The remaining notes are on the crystal's structure and ground state.", "The crystal lies 14 meV per atom above another structure of this formula, one from the Materials Project in space group Pc."]}, "run_times": {"this_property": ["r²SCAN DFPT Γ-point phonons, permittivity and Born charges with their ground state (16 atoms, 48 k-points, 150-point k-mesh for the density and further k-points of its own for the field's response): 2.2 min on 16 vCPUs (AMD EPYC).", "r²SCAN single point with band energies (16 atoms, 36 k-points, bands at 56 k-points): 13 s on 16 vCPUs (AMD EPYC).", "Together these used 38 vCPU-minutes."]}}